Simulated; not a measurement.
{"material": "amorphous SiO₂/largely crystalline HfO₂ with an oxide layer of 50% Bi and 50% Ca", "family": "dipole layers between amorphous silica and largely crystalline hafnia", "design": {"dopant": "Ca", "codopant": "Bi", "share": 50}, "added_cations_1e14_per_cm2": {"Bi": 3.63, "Ca": 3.63}, "method": "Learned potentials made this structure. NEP89 quenched the two films, and PET-MAD relaxed them, and then, with every mass set to 25 u, melted the middle of the stack at 5000 K, held it at 3200 K for 4.5 ps, cooled it to 1400 K in 9 ps and then to 100 K, and relaxed it. r²SCAN at 500 eV (PAW, Γ point, dipole correction) then relaxed it for up to 12 steps, towards 0.12 eV/Å. Atoms tagged 0 stayed where the potentials put them, and those tagged 2 moved as one body. The undoped stacks' and crystalline oxides' values were calculated beforehand in the DFT code, with the same PAW files. A threshold shift is the vacuum step of a blank, which is the same stack with a layer of HfO₂, less this stack's.", "check_against_measurements": "This method missed its check: for six elements, differences between mean shifts were 0.32 V off, where 0.25 was allowed and predicting no change gives 0.44. That supports a large change's direction, and not its size. The other quantities are unchecked. No measured shift was compared for Bi. No measured shift was compared for Ca.", "limits": "There is no silicon channel, gate metal or fixed charge, and the layer was put at the interface by hand. The potentials have no explicit long-range electrostatics. PET-MAD's energies favour large dipoles more than r²SCAN's do, so it probably exaggerates differences between layers. The slab's free faces can set its gap. The melt's height is fixed by an assumed volume for each oxide, which the added thickness mostly repeats.", "note": "This is one small glass. Its step scatters from glass to glass by 0.6 to 1.2 V, depending on the layer, so only the mean of many is a prediction. A state's shares are as the DFT code divides it among the atoms, and another division would give other shares.", "zero_of_the_shifts": "The blank only adds HfO₂ to HfO₂, which should shift nothing, yet its vacuum step lies 0.26 ± 0.05 V from that of the stack with no layer, for an unknown cause. So the zero of these shifts is unsure by about that much, and those from the blank were mostly more negative than the measured ones.", "threshold_shift_of_all_cells_V": {"mean": -0.897, "standard_error": 0.081, "cells": 127, "mean_from_the_stack_with_no_layer": -0.626}, "r2SCAN": {"vacuum_step_hafnia_less_silica_eV": -0.629, "slab_gap_eV": 3.811, "highest_filled_state_shares": {"O": 0.82, "Si": 0.02, "Hf": 0.02, "Bi": 0.15, "Ca": 0.0}, "lowest_empty_state_shares": {"O": 0.43, "Si": 0.01, "Hf": 0.05, "Bi": 0.48, "Ca": 0.02}, "threshold_shift_V": -1.756, "largest_force_left_eV_per_angstrom": 0.099, "dopants": {"Bi": {"effective_coordination_number": 3.61, "oxygen_bond_angstrom": 2.169, "share_of_its_oxygens_on_Si": 0.62, "share_of_its_oxygens_on_Hf": 0.38}, "Ca": {"effective_coordination_number": 5.64, "oxygen_bond_angstrom": 2.37, "share_of_its_oxygens_on_Si": 0.65, "share_of_its_oxygens_on_Hf": 0.43}}, "Si_O_Si_bridges": 41, "oxygens_on_one_Si": 15, "O_O_bonds": 0}, "structure_from_the_learned_potentials": {"cell_angstrom": [10.5, 10.5, 29.0], "elements": "O Si Si Si O O O Si O O O Si Si O Si O Si Si Si O Si O O Si O O O Si Si O O O O O Si O O Si O O Si O O O O Si O O Si O O O O Si O Si O O O Si Si O O Si O O O O O O O O Hf O O Hf O O O O Hf O O Hf Hf O Hf O O O Hf O Hf O O O O O Hf O Hf O O O Hf O O Hf O O Hf Hf O O Hf O O O O Hf Hf O O O O Hf O Hf O O Hf O O O Hf O O O Hf O Hf O O Hf O O Bi O O Ca O O Ca Bi O Bi Bi O O Ca Ca O", "tags": "111000111110010001101110010110011100010110000011001010110000011100100001212122111212211222111112212121112212111121222211221111222212112222221121111111111111111111", "positions_angstrom": [[4.281, 5.454, 19.473], [0.195, 4.404, 15.325], [6.331, 7.478, 9.28], [1.159, 3.825, 6.086], [6.919, 7.622, 6.102], [6.469, 1.469, 6.323], [10.213, 4.169, 10.011], [9.306, 3.471, 11.169], [1.222, 1.039, 13.195], [7.212, 10.39, 11.064], [4.526, 10.127, 11.463], [8.874, 3.632, 6.412], [10.361, 4.846, 8.587], [6.088, 9.196, 15.794], [3.841, 4.795, 5.89], [1.033, 4.197, 7.673], [7.846, 0.888, 7.001], [7.275, 1.173, 10.066], [3.488, 4.187, 11.641], [4.77, 3.497, 5.491], [7.259, 7.111, 12.121], [10.448, 0.425, 10.829], [4.019, 10.306, 14.514], [8.081, 8.376, 6.986], [1.217, 0.791, 8.323], [8.245, 4.426, 11.862], [1.856, 8.238, 7.504], [6.054, 9.928, 12.11], [0.825, 10.275, 9.605], [8.982, 2.022, 6.705], [10.392, 9.069, 8.956], [10.165, 3.722, 16.697], [5.334, 8.555, 9.816], [1.15, 8.603, 15.75], [2.26, 1.358, 7.22], [3.602, 4.779, 7.489], [3.718, 9.927, 8.713], [0.1, 0.107, 12.438], [2.317, 4.683, 5.298], [8.387, 2.309, 10.481], [1.271, 2.648, 12.996], [7.567, 8.204, 8.545], [1.594, 2.268, 6.071], [10.159, 4.002, 5.46], [4.715, 6.122, 5.568], [6.066, 3.047, 6.374], [3.295, 7.705, 10.898], [5.852, 1.906, 10.178], [0.318, 7.854, 7.979], [0.245, 6.421, 8.753], [2.185, 9.943, 10.46], [8.157, 9.908, 6.444], [2.664, 2.794, 12.1], [4.162, 3.597, 8.432], [9.216, 0.107, 13.293], [3.818, 9.107, 10.276], [7.372, 3.883, 5.85], [3.384, 2.216, 8.033], [7.768, 0.681, 8.586], [3.17, 9.232, 7.337], [5.41, 7.195, 6.578], [3.923, 3.834, 9.995], [6.858, 6.567, 10.565], [5.554, 0.036, 14.979], [5.585, 6.609, 8.093], [2.811, 0.039, 6.444], [9.473, 5.004, 14.459], [9.612, 7.793, 6.858], [8.996, 4.578, 7.734], [4.389, 8.449, 6.646], [5.712, 3.369, 7.946], [6.862, 6.122, 13.342], [4.108, 0.011, 23.274], [9.624, 10.255, 17.905], [5.58, 0.012, 21.889], [2.977, 10.379, 19.579], [2.815, 8.768, 23.646], [8.1, 7.01, 21.694], [6.969, 10.475, 18.012], [6.909, 8.784, 19.982], [2.593, 7.071, 16.093], [8.103, 3.511, 21.696], [9.425, 8.738, 19.939], [4.108, 3.511, 23.276], [6.692, 5.264, 22.18], [1.714, 5.303, 20.043], [0.477, 5.245, 18.103], [5.575, 7.012, 21.886], [0.009, 1.761, 23.697], [0.008, 8.762, 23.699], [5.928, 1.779, 17.887], [7.135, 3.466, 17.882], [8.17, 3.426, 19.618], [6.792, 1.744, 19.987], [1.794, 3.69, 18.065], [2.854, 0.012, 21.688], [5.256, 8.76, 23.702], [1.656, 8.727, 20.072], [9.36, 3.511, 23.277], [6.521, 5.246, 15.924], [1.441, 5.266, 22.175], [4.598, 3.286, 18.244], [0.599, 9.083, 12.785], [4.199, 6.118, 16.832], [1.445, 1.763, 22.173], [0.324, 7.014, 21.884], [6.534, 7.146, 18.038], [6.695, 1.761, 22.182], [1.68, 10.308, 18.096], [9.364, 1.8, 19.594], [5.574, 8.998, 17.923], [8.061, 7.111, 19.507], [5.58, 3.512, 21.89], [7.02, 5.294, 19.93], [1.444, 8.764, 22.172], [0.329, 0.013, 21.883], [0.006, 5.263, 23.699], [5.253, 5.263, 23.702], [9.591, 6.997, 18.081], [3.06, 3.67, 19.526], [9.358, 7.012, 23.276], [8.106, 0.005, 21.696], [4.462, 0.421, 18.37], [4.899, 4.323, 12.301], [5.769, 1.356, 15.919], [8.337, 0.001, 19.514], [2.852, 3.514, 21.692], [9.363, 0.009, 23.276], [8.066, 5.264, 23.65], [8.069, 1.764, 23.651], [0.244, 8.71, 18.425], [2.812, 5.268, 23.646], [4.212, 8.6, 19.456], [1.214, 3.462, 14.391], [6.693, 8.762, 22.18], [2.848, 7.021, 21.69], [0.327, 3.514, 21.884], [2.816, 1.764, 23.645], [4.105, 7.013, 23.275], [5.256, 1.761, 23.702], [3.045, 6.98, 19.642], [2.186, 1.772, 19.975], [8.066, 8.761, 23.652], [5.733, 5.173, 17.83], [6.272, 0.229, 13.5], [9.621, 4.723, 19.392], [2.423, 10.326, 15.888], [6.222, 8.347, 12.478], [3.664, 8.756, 16.775], [3.664, 1.406, 10.44], [1.084, 5.641, 15.939], [8.761, 7.655, 12.262], [0.432, 1.8, 18.05], [9.441, 8.628, 14.049], [1.727, 7.014, 18.075], [2.034, 7.135, 12.458], [7.485, 4.303, 14.261], [10.407, 2.932, 12.204], [3.298, 7.04, 14.199], [6.398, 4.111, 10.671], [5.5, 7.079, 14.92], [2.305, 5.223, 11.639]]}, "structure_after_r2SCAN": {"cell_angstrom": [10.5, 10.5, 29.0], "elements": "O Si Si Si O O O Si O O O Si Si O Si O Si Si Si O Si O O Si O O O Si Si O O O O O Si O O Si O O Si O O O O Si O O Si O O O O Si O Si O O O Si Si O O Si O O O O O O O O Hf O O Hf O O O O Hf O O Hf Hf O Hf O O O Hf O Hf O O O O O Hf O Hf O O O Hf O O Hf O O Hf Hf O O Hf O O O O Hf Hf O O O O Hf O Hf O O Hf O O O Hf O O O Hf O Hf O O Hf O O Bi O O Ca O O Ca Bi O Bi Bi O O Ca Ca O", "tags": "111000111110010001101110010110011100010110000011001010110000011100100001212122111212211222111112212121112212111121222211221111222212112222221121111111111111111111", "positions_angstrom": [[3.902, 5.591, 19.054], [-0.156, 4.41, 15.121], [6.328, 7.487, 9.264], [1.159, 3.825, 6.086], [6.919, 7.622, 6.102], [6.469, 1.469, 6.323], [10.229, 4.168, 10.001], [9.246, 3.494, 11.112], [1.156, 1.043, 13.101], [7.223, 10.348, 10.963], [4.497, 10.093, 11.402], [8.874, 3.632, 6.412], [10.361, 4.846, 8.587], [5.817, 9.338, 15.52], [3.841, 4.795, 5.89], [1.033, 4.197, 7.673], [7.846, 0.888, 7.001], [7.261, 1.179, 10.044], [3.437, 4.192, 11.656], [4.77, 3.497, 5.491], [7.262, 7.104, 12.067], [10.393, 0.389, 10.815], [3.87, 10.602, 14.192], [8.081, 8.376, 6.986], [1.217, 0.791, 8.323], [8.155, 4.464, 11.706], [1.856, 8.238, 7.504], [6.048, 9.924, 11.989], [0.807, 10.284, 9.606], [8.982, 2.022, 6.705], [10.392, 9.069, 8.956], [9.729, 3.874, 16.536], [5.349, 8.576, 9.79], [0.618, 8.644, 15.638], [2.26, 1.358, 7.22], [3.602, 4.779, 7.489], [3.718, 9.927, 8.713], [-0.001, 0.087, 12.433], [2.317, 4.683, 5.298], [8.38, 2.3, 10.427], [1.164, 2.656, 12.962], [7.567, 8.204, 8.545], [1.594, 2.268, 6.071], [10.159, 4.002, 5.46], [4.715, 6.122, 5.568], [6.066, 3.047, 6.374], [3.238, 7.656, 10.666], [5.827, 1.892, 10.173], [0.318, 7.854, 7.979], [0.245, 6.421, 8.753], [2.158, 9.934, 10.455], [8.157, 9.908, 6.444], [2.591, 2.82, 12.124], [4.162, 3.597, 8.432], [9.124, 0.167, 13.278], [3.809, 9.092, 10.213], [7.372, 3.883, 5.85], [3.384, 2.216, 8.033], [7.768, 0.681, 8.586], [3.17, 9.232, 7.337], [5.41, 7.195, 6.578], [3.885, 3.838, 9.993], [6.852, 6.571, 10.517], [5.392, 0.213, 14.706], [5.585, 6.609, 8.093], [2.811, 0.039, 6.444], [9.15, 4.871, 14.178], [9.612, 7.793, 6.858], [8.996, 4.578, 7.734], [4.389, 8.449, 6.646], [5.712, 3.369, 7.946], [6.691, 6.119, 13.194], [3.761, 0.164, 22.802], [9.376, 10.464, 17.451], [5.233, 0.166, 21.417], [2.674, 10.524, 19.114], [2.468, 8.922, 23.174], [7.753, 7.164, 21.222], [6.734, 10.651, 17.621], [6.591, 8.941, 19.5], [2.242, 7.098, 15.701], [7.756, 3.665, 21.224], [9.11, 8.842, 19.394], [3.761, 3.665, 22.804], [6.345, 5.418, 21.708], [1.328, 5.456, 19.603], [0.106, 5.446, 17.784], [5.228, 7.166, 21.414], [-0.338, 1.914, 23.225], [-0.339, 8.916, 23.227], [5.65, 1.93, 17.535], [6.827, 3.628, 17.46], [7.884, 3.618, 19.166], [6.495, 1.947, 19.549], [1.46, 3.886, 17.634], [2.508, 0.166, 21.216], [4.909, 8.914, 23.23], [1.331, 8.903, 19.579], [9.013, 3.665, 22.805], [6.132, 5.344, 15.596], [1.094, 5.419, 21.703], [4.276, 3.398, 17.864], [0.508, 9.107, 12.906], [3.826, 6.173, 16.408], [1.098, 1.917, 21.701], [-0.023, 7.168, 21.412], [6.26, 7.247, 17.613], [6.348, 1.915, 21.71], [1.445, 10.479, 17.587], [9.08, 2.015, 19.132], [5.379, 9.138, 17.626], [7.834, 7.167, 19.014], [5.233, 3.666, 21.418], [6.586, 5.401, 19.482], [1.097, 8.918, 21.7], [-0.018, 0.167, 21.411], [-0.34, 5.416, 23.227], [4.906, 5.416, 23.23], [9.285, 7.174, 17.501], [2.713, 3.816, 19.078], [9.011, 7.166, 22.804], [7.759, 0.159, 21.224], [4.198, 0.523, 17.92], [4.866, 4.256, 12.299], [5.647, 1.568, 15.565], [8.102, 0.144, 19.074], [2.506, 3.668, 21.22], [9.016, 0.163, 22.804], [7.719, 5.418, 23.178], [7.722, 1.918, 23.179], [-0.02, 8.872, 17.853], [2.466, 5.421, 23.174], [3.89, 8.738, 19.015], [0.967, 3.393, 14.393], [6.346, 8.916, 21.708], [2.501, 7.175, 21.218], [-0.02, 3.668, 21.412], [2.469, 1.918, 23.173], [3.758, 7.167, 22.803], [4.91, 1.915, 23.23], [2.717, 7.142, 19.204], [1.85, 1.911, 19.494], [7.719, 8.915, 23.18], [5.392, 5.279, 17.494], [6.234, 0.332, 13.302], [9.112, 5.226, 19.098], [2.158, 10.345, 15.42], [6.23, 8.368, 12.422], [3.317, 8.778, 16.276], [3.633, 1.411, 10.51], [0.699, 5.712, 15.61], [8.76, 7.614, 12.265], [0.167, 1.936, 17.592], [9.243, 8.693, 14.136], [1.404, 7.122, 17.672], [1.664, 7.202, 11.964], [7.108, 4.252, 14.096], [10.326, 2.931, 12.144], [2.798, 7.224, 13.77], [6.325, 4.135, 10.597], [5.175, 7.21, 14.57], [2.265, 5.221, 11.649]]}, "run_times": ["melt and quench of 2 cells with the learned potential PET-MAD, 64 runs (162 atoms): 3,067 to 6,773 s each on 4 vCPUs (AMD EPYC, Intel Xeon).", "r²SCAN relaxation, 128 runs (162 atoms): 112 to 903 s each on 16 vCPUs (AMD EPYC, Intel Xeon).", "HSE06 single point, 4 runs (162 atoms): 463 to 796 s each on 16 vCPUs (AMD EPYC)."]}